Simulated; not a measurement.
{"formula": "Ca2ZrO4", "space_group": "Pbam", "property": "Seebeck coefficient against doping and temperature", "of": {"carriers": "electrons"}, "method": {"name": "Boltzmann equation at a constant relaxation time, on r²SCAN's bands with spin–orbit coupling", "program": "The DFT code and BoltzTraP2 26.3.1", "known_error": "In our only tests with gaps over 1 eV in r²SCAN, on three oxides and TiCoSb, whose gaps reach 2.2 eV, it fell short of all 14 measured coefficients, typically by a third. Our checks add no k-points between the lines that a note describes, so a value can occasionally be off by several times what they show, above all where many bands cross near an edge, as in a supercell."}, "notes": ["Each mass is that of one parabolic band with as many electrons and the same conductivity or Seebeck coefficient.", "The values without an axis are for grains of all orientations side by side.", "While one sign of carrier conducts, the coefficient depends on how the relaxation time changes with energy, and not on its length. The second set of values has scattering in proportion to the density of states, which in doped crystals missed measurements by more, nearly always falling short, and sometimes had the wrong sign.", "Doping only moves the Fermi level in the static crystal's bands, which is crude at 10²¹ per cm³. Phonon drag and polarons are left out, and whether the crystal can be so doped or so heated isn't calculated.", "The remaining notes are on the crystal's structure and ground state.", "The gap in r²SCAN is typically 20 to 30% too narrow, by our tests."], "caution": "The crystal's structure or ground state is in some doubt; see the notes after the results.", "structure": {"cell": {"a": 5.716, "b": 9.854, "c": 3.289}, "sites": [["Ca", "4g", 0.0667, 0.3197, 0], ["Zr", "2b", 0, 0, 0.5], ["O", "4g", 0.2293, 0.0439, 0], ["O", "4h", 0.1389, 0.8055, 0.5]], "relaxed_in": "r²SCAN", "starting_structure": "a calculated one from the Open Quantum Materials Database"}, "values": {"net_doping_per_cm3": [1e+18, 1e+19, 1e+20, 1e+21], "seebeck_coefficient_microvolt_per_K": {"300 K": [-513, -318, -143, -51], "600 K": [-620, -423, -234, -91], "900 K": [-683, -485, -291, -123]}, "seebeck_coefficient_with_scattering_by_density_of_states_microvolt_per_K": {"300 K": [-457, -262, -92, -28], "600 K": [-549, -351, -164, -49], "900 K": [-608, -411, -219, -73]}, "seebeck_coefficient_by_axis_microvolt_per_K": {"a": {"300 K": [-512, -317, -142, -49], "600 K": [-617, -419, -231, -82], "900 K": [-673, -475, -281, -105]}, "b": {"300 K": [-496, -300, -120, 1], "600 K": [-573, -375, -182, -17], "900 K": [-617, -418, -222, -46]}, "c": {"300 K": [-518, -322, -148, -56], "600 K": [-630, -433, -245, -100], "900 K": [-695, -497, -304, -134]}}, "conductivity_over_relaxation_time_1e18_per_ohm_m_s": {"300 K": [0.027, 0.27, 2.6, 20], "600 K": [0.024, 0.24, 2.4, 20], "900 K": [0.022, 0.22, 2.1, 19]}, "conductivity_over_relaxation_time_by_axis_1e18_per_ohm_m_s": {"a": {"300 K": [0.023, 0.23, 2.2, 17], "600 K": [0.021, 0.21, 2.0, 16], "900 K": [0.018, 0.18, 1.8, 14]}, "b": {"300 K": [0.011, 0.11, 0.97, 3.0], "600 K": [0.008, 0.079, 0.7, 2.7], "900 K": [0.0055, 0.054, 0.5, 2.4]}, "c": {"300 K": [0.046, 0.46, 4.5, 41], "600 K": [0.044, 0.44, 4.4, 40], "900 K": [0.042, 0.42, 4.2, 39]}}, "fermi_level_above_the_conduction_band_bottom_eV": {"300 K": [-0.09, -0.03, 0.05, 0.24], "600 K": [-0.24, -0.12, 0.01, 0.22], "900 K": [-0.42, -0.24, -0.05, 0.2]}, "conductivity_mass_in_electron_masses": {"300 K": [1.0, 1.1, 1.1, 1.4], "600 K": [1.2, 1.2, 1.2, 1.4], "900 K": [1.3, 1.3, 1.3, 1.5]}, "seebeck_mass_in_electron_masses": {"300 K": [1.2, 1.2, 1.2, 1.7], "600 K": [1.3, 1.3, 1.4, 1.6], "900 K": [1.4, 1.4, 1.5, 1.6]}, "highest_power_factor_over_relaxation_time_1e10_W_per_m_K2_s": {"300 K": 5.8, "600 K": 18, "900 K": 29}, "doping_at_that_power_factor_per_cm3": {"300 K": 7e+20, "600 K": 6e+20, "900 K": 7e+20}, "seebeck_coefficient_at_that_power_factor_microvolt_per_K": {"300 K": -64, "600 K": -122, "900 K": -148}, "with_a_coefficient_of_at_least_100_microvolt_per_K": {"highest_power_factor_over_relaxation_time_1e10_W_per_m_K2_s": {"300 K": 5.4}, "doping_at_that_power_factor_per_cm3": {"300 K": 2e+20}, "seebeck_coefficient_at_that_power_factor_microvolt_per_K": {"300 K": -103}}, "gap_of_these_bands_eV": 4.37}, "ground_state": {"method": "r²SCAN", "program": "dft", "energy_above_hull_meV_per_atom": 0, "magnetic_order": "none"}, "notes_on_the_results": {"notes": ["The bands have a gap of 4.37 eV, against a gap of 4.37 eV without spin–orbit coupling.", "Within 0.3 eV of their bottom, the conduction bands have minima at Γ (one valley).", "The sums count the calculated bands' states within 1.2 eV of the band edges, with BoltzTraP2's limit on the Fermi function's argument (fd._FD_XMAX) set to 60. For the second set, our script finds the mean squared velocity at each energy in bins of 0.005 meV, on up to eight randomly shifted k-meshes.", "BoltzTraP2 interpolated the bands from 548 k-points that symmetry leaves distinct, and misses further points near the edges by about 1 meV. The crystal's lattice planes lie up to 9.9 Å apart, so each k-point near a band edge was put on a line of 12 across the zone, at right angles to those planes. As a check, the sums were repeated with lines of half as many, and with a Fourier series that is smoother from one line to the next, each time with other random shifts. That changes the given tables of Seebeck coefficients and conductivities by 5% or less, with a coefficient's size taken as at least 86 μV/K and at most 500.", "The highest power factor is sought among the dopings of 10¹⁷ to 10²¹ per cm³ that give the coefficient the carriers' own sign, and leave the Fermi level within 0.5 eV of the gap. At 300 K its coefficient is under 100 μV/K in size, so the carriers' own conduction of heat would leave a poor thermoelectric.", "The remaining notes are on the crystal's structure and ground state.", "Learned potentials relaxed some other structures of this formula and put them higher, and DFT didn't calculate them, so one may still be lower."]}, "run_times": {"this_property": ["r²SCAN+SOC single point with band energies, 5 runs (14 atoms, 60 k-points): from 17 s (bands at 48 k-points) to 79 s (bands at 187 k-points) on 16 vCPUs, summing to 2.7 min.", "BoltzTraP2, band interpolation and Boltzmann transport, 3 runs (14 atoms, 16 bands): from 24 s (548 irreducible k-points) to 30 s (383 irreducible k-points) on 4 vCPUs (AMD EPYC), summing to 79 s.", "BoltzTraP2, band interpolation and search for valleys (14 atoms, 16 bands, 180 irreducible k-points): 3 s on 4 vCPUs (AMD EPYC).", "Together these used 49 vCPU-minutes."]}}